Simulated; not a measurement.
{"formula": "AgInO2", "space_group": "R-3m", "property": "point defect", "of": {"defect": "F on O's site"}, "method": {"name": "HSE06 supercell at one k-point, with the atoms held where r²SCAN left them after a search in PBEsol, and corrected for its size", "program": "VASP 6.6.1, with our DFT code for the band gap and the permittivities, and pydefect 0.10.1 for the correction", "known_error": "Twenty donors' levels were 0.13 eV from measured ones on average, but the eight deeper than 0.1 eV were 0.3 off and the worst 1.2."}, "notes": ["Charges from +1 to −1 were calculated, in a supercell of 64 atoms whose images lie 9.9 Å apart. There, at one k-point, VASP relaxed eight defect structures with PBEsol, and then, with r²SCAN, the best at each charge that the defect held. A relaxation stops, often at its first step in the second functional, once it is predicted to gain under 4 meV more in the first or 8 meV in the second, and that gain is counted. One that runs out of steps may have up to 50 meV left. The size correction (after Kumagai and Oba) uses a static permittivity of 7.4 to 9.0 by axis.", "A DX centre isn't ruled out, since the search has missed that deep state of charge −1 in other such donors. Only the nearest neighbours are listed, so longer bonds may be left out.", "A shallow level's depth isn't the hybrid's own, since the model takes its mass and permittivity from the study in r²SCAN.", "The remaining notes are on the crystal's structure and ground state.", "r²SCAN puts Cu's and Ag's filled d levels too high, so such a compound's gap is typically 0.8 to 1.5 eV too narrow, and can close."], "caution": "Some of these results are doubtful; see the notes after them.", "structure": {"cell": {"a": 3.284, "c": 18.951}, "sites": [["Ag", "3a", 0, 0, 0], ["In", "3b", 0, 0, 0.5], ["O", "6c", 0, 0, 0.11]], "relaxed_in": "r²SCAN", "starting_structure": "a measured one from the Crystallography Open Database"}, "values": {"host_band_gap_eV": 1.62, "stable_charges": [1, 0], "transition_levels": [{"charges": "+1/0", "above_valence_band_eV": 1.56, "below_conduction_band_eV": 0.06, "kind": "shallow donor"}]}, "ground_state": {"method": "r²SCAN", "program": "our DFT code", "energy_above_hull_meV_per_atom": 0, "magnetic_order": "none"}, "notes_on_the_results": {"notes": ["VASP then ran HSE06 on two of the defect's structures and on the perfect cell, with the atoms held. Those are the states that were stable in r²SCAN or might become so, and the hybrid hasn't tested any other charge. The valence-band top is the perfect cell's highest level, moved by r²SCAN's step from its k-point to the true top, and the gap of 1.6 eV is HSE06's by our DFT code.", "As the Fermi level rises through the gap, the defect's charge goes from +1 to 0. (+1/0) is shallow: no deeper state of its electron was found, and a hydrogen-like model with a calculated band mass of 0.32 free-electron masses binds it by roughly 0.062 eV. No negative state was found to be stable in the gap.", "Counting from the valence-band top, the study from r²SCAN's energies, in the same gap, has (+1/0) shallow, about 0.062 eV from its own band's edge by a hydrogen-like model.", "At a charge of +1, it has 1 Ag at 2.16 Å and 3 In at 2.30 Å, where O had 1 Ag at 2.08 Å and 3 In at 2.18 Å.", "In HSE06 some of the charge is in a band at a charge of 0, so that state is left out.", "These further numbers aren't settled. A state at a charge of 0 isn't counted, since some of the charge is in a band. If it is counted, then by HSE06's own states, at +1 and 0, (+1/0) lies 0.25 eV inside the conduction band. The energy of so spread an electron depends on the cell. At its one k-point, the perfect crystal's lowest empty level lies 0.73 eV above the conduction-band bottom, and the electron gains up to 0.14 eV by exchange with itself."]}, "run_times": {"this_property": ["Our DFT code, r²SCAN single point (4 atoms, 196 k-points): 3 s on 4 vCPUs (AMD EPYC).", "Our DFT code, HSE06 single point with band energies (4 atoms, 256 k-points, bands at 3 k-points): 82 s on 16 vCPUs (Intel Xeon).", "Our DFT code, r²SCAN single point with band energies (4 atoms, 432 k-points, bands at 4 k-points): 4 s on 4 vCPUs (Intel Xeon).", "Our DFT code, r²SCAN DFPT Γ-point phonons, permittivity and Born charges with their ground state (4 atoms, 256 k-points, 256-point k-mesh for the field's response in a reduced basis): 5.4 min on 4 vCPUs (Intel Xeon).", "pydefect, finite-size charge corrections, 8 runs: 2 to 3 s each on 4 vCPUs (AMD EPYC), summing to 20 s.", "Its runs, timed or not, include those on the perfect crystal, and the semilocal search for the defect's structures."]}}